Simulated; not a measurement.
{"formula": "Gd2NBr3", "space_group": "P-1", "property": "lattice thermal conductivity", "of": {"temperature_K": 300}, "method": {"name": "the phonons' Boltzmann equation with three-phonon, four-phonon and isotope scattering but none by spins, and wave-like tunnelling between branches, on forces from r²SCAN+rVV10", "program": "The DFT code, phono3py 4.13 and FourPhonon 1.3, with our own scripts for the force constants", "known_error": "In our test of r²SCAN near 300 K on 44 crystals that are bonded in three dimensions, it lay typically 13% above single crystals' measured values and 50% above polycrystals', and one in ten was off by a factor of 2. None of those was a metal or a magnet, or held hydrogen."}, "notes": ["The conductivity is a mean over directions, for the perfect lattice as it is at 0 K, whether or not that survives to this temperature.", "The force constants were fitted to the forces in 142 randomly displaced supercells, with Born charges found by perturbation theory with PBEsol, on the crystal as relaxed in that.", "The forces are those of the ferrimagnetic state that was calculated, at 0 K. Heat that the spins carry is left out, and so is their scattering of phonons. That scattering would lower the lattice's part, above all where the spins are disordered. In our test at 300 K, MnF₂, MnO and MnTe, and NiO and Fe₂O₃ with a U, came out at 0.7 to 1.4 times their measured conductivities, but Cr₂O₃ at 3.4 times.", "The strongest bonds set the cubic forces' share, which says little of a loosely held atom.", "The carriers' medians are weighted by the heat that each mode carries, and that of the free path needn't be the product of the other two. These medians follow whichever modes still carry the heat, so more scattering can raise them.", "The carriers' speed along a direction is only its part that way, and the figures that name no direction are of the mean.", "Branches are counted from the lowest at each wavevector.", "The phonons' mesh has 245 wavevectors, and a listed mode's share of the heat is that of all its equivalent wavevectors together. The modes nearest Γ also stand for the longer waves that the mesh misses, so their shares, and those of the lowest frequencies, depend on the mesh.", "Tunnelling between branches is in the conductivity, and is left out of the shares of the heat and of the medians.", "An element's sites are numbered in the order in which the structure lists them.", "The heat capacity and the diffusivity too are the vibrations' alone.", "Wavevectors q are in the reciprocal axes of the conventional cell.", "The remaining notes are on the crystal's structure and ground state.", "The gap of a halide in r²SCAN+rVV10 is typically 25 to 35% too narrow, by our tests.", "r²SCAN+rVV10 can choose the wrong magnetic order, or give one to a crystal that really has none."], "caution": "The crystal's structure or ground state is in some doubt; see the notes after the results.", "values": {"conductivity_W_per_m_K": 0.88, "conductivity_by_axis_W_per_m_K": {"a": 0.72, "b": 0.81, "c": 1.1}, "principal_conductivities_W_per_m_K": [0.56, 0.68, 1.4], "isotopically_pure_conductivity_W_per_m_K": 0.88, "conductivity_in_100_nm_grains_W_per_m_K": 0.76, "conductivity_by_axis_within_one_100_nm_grain_W_per_m_K": {"a": 0.63, "b": 0.69, "c": 0.93}, "frequency_below_which_heat_is_carried_in_100_nm_grains_cm-1": {"50%": 31, "90%": 450}, "percent_of_heat_by_the_lowest_three_branches_in_100_nm_grains": 54, "lattice_thermal_diffusivity_mm2_per_s": 0.61, "isochoric_heat_capacity_MJ_per_m3_K": 1.44, "heat_carriers": {"median_free_path_nm": 12, "median_speed_km_per_s": 1.9, "median_lifetime_ps": 6.4, "percent_of_heat_capacity_that_carries_half_the_heat": 0.84}, "heat_carriers_along_the_best_direction": {"median_speed_km_per_s": 1.6, "median_lifetime_ps": 3.4, "percent_of_heat_capacity_that_carries_half_the_heat": 0.9}, "heat_carriers_along_the_worst_direction": {"median_speed_km_per_s": 1.2, "median_lifetime_ps": 7.2, "percent_of_heat_capacity_that_carries_half_the_heat": 0.41}, "frequency_below_which_heat_is_carried_cm-1": {"50%": 26, "90%": 440}, "percent_of_heat_by_frequency_cm-1": {"0 to 100": 78, "100 to 200": 6, "200 to 300": 1, "300 to 400": 1, "400 to 500": 9, "500 to 600": 4, "over 600": 1}, "percent_of_heat_by_branch": {"1": 24, "2": 22, "3": 16, "4": 1, "5": 2, "6": 1, "7 to 72": 34}, "modes_that_carry_the_most_heat": [{"branch": 3, "at": "q = (0, 0, 1/5)", "equivalent_wavevectors": 2, "frequency_cm-1": 25, "speed_km_per_s": 3.6, "lifetime_ps": 23, "percent_of_heat": 4.7}, {"branch": 3, "at": "q = (1/7, 0, 0)", "equivalent_wavevectors": 2, "frequency_cm-1": 20, "speed_km_per_s": 3.4, "lifetime_ps": 15, "percent_of_heat": 2.3}, {"branch": 1, "at": "q = (1/7, 0, 0)", "equivalent_wavevectors": 2, "frequency_cm-1": 7, "speed_km_per_s": 1.6, "lifetime_ps": 64, "percent_of_heat": 2.3}, {"branch": 1, "at": "q = (0, 0, 1/5)", "equivalent_wavevectors": 2, "frequency_cm-1": 12, "speed_km_per_s": 1.9, "lifetime_ps": 37, "percent_of_heat": 2.1}, {"branch": 3, "at": "q = (0, 1/7, −1/5)", "equivalent_wavevectors": 2, "frequency_cm-1": 26, "speed_km_per_s": 3.3, "lifetime_ps": 12, "percent_of_heat": 2.0}, {"branch": 2, "at": "q = (0, 1/7, 0)", "equivalent_wavevectors": 2, "frequency_cm-1": 10, "speed_km_per_s": 1.9, "lifetime_ps": 40, "percent_of_heat": 1.9}, {"branch": 3, "at": "q = (0, 1/7, 0)", "equivalent_wavevectors": 2, "frequency_cm-1": 20, "speed_km_per_s": 3.1, "lifetime_ps": 13, "percent_of_heat": 1.8}, {"branch": 1, "at": "q = (1/7, 0, −1/5)", "equivalent_wavevectors": 2, "frequency_cm-1": 12, "speed_km_per_s": 2.0, "lifetime_ps": 26, "percent_of_heat": 1.6}], "heat_capacity_weighted_anharmonic_linewidth_percent_of_frequency": 3.5, "cubic_forces_at_classical_thermal_displacements_percent_of_harmonic": 16, "four_phonon_percent_of_heat_carrying_phonons_scattering": 11, "tunnelling_percent_of_conductivity": 25}, "structure": {"cell": {"a": 8.231, "b": 8.338, "c": 10.264, "alpha": 107.25, "beta": 103.84, "gamma": 99.24}, "sites": [["Gd", "2i", 0.0725, 0.4182, 0.3566], ["Gd", "2i", 0.2002, 0.2571, 0.6742], ["Gd", "2i", 0.3443, 0.5789, 0.0596], ["Gd", "2i", 0.4073, 0.6601, 0.7291], ["N", "2i", 0.1529, 0.4773, 0.5934], ["N", "2i", 0.4023, 0.4721, 0.8521], ["Br", "2i", 0.035, 0.6394, 0.1731], ["Br", "2i", 0.0731, 0.0698, 0.3629], ["Br", "2i", 0.2237, 0.8167, 0.9113], ["Br", "2i", 0.2255, 0.2558, 0.1122], ["Br", "2i", 0.4291, 0.656, 0.4364], ["Br", "2i", 0.4546, 0.0547, 0.7418]], "relaxed_in": "r²SCAN+rVV10", "starting_structure": "a measured one from the Crystallography Open Database"}, "ground_state": {"method": "r²SCAN+rVV10", "program": "dft", "energy_above_hull_meV_per_atom": 0, "magnetic_order": "ferrimagnetic", "kind_of_order_is_decided_in_this_method": false}, "notes_on_the_results": {"notes": ["The direction of the lowest principal value lies 34° from a.", "The conductivity would be 10% higher without four-phonon scattering, and unchanged in the relaxation-time approximation.", "Our own correction for the longest sound waves, which phono3py's mesh samples poorly, gives 11% of the conductivity.", "The grains' walls are taken to scatter every phonon. The conductivity in grains includes 0.22 W/(m K) of tunnelling, which was calculated again with the walls' scattering added to the modes' widths. The values by axis within one grain include tunnelling.", "Tunnelling isn't calculated again for the mean values without four-phonon scattering and with one isotope of each element, but is held at 0.22 W/(m K).", "By the fitted force constants, the lowest optical mode at Γ is 36 cm⁻¹, with 61% of its kinetic energy on Br (19% on Br2 and 12% on Br6) and 38% on Gd (21% on Gd4); and the lowest mode of the waves that double the cell, at q = (0, 1/2, 0), is 12 cm⁻¹, with 50% of its kinetic energy on Gd (13% on Gd1 and 13% on Gd4) and 48% on Br (14% on Br5 and 11% on Br1). Under 40 cm⁻¹ the fit can be off by tens of cm⁻¹, and can hide a weak instability. A mode can be low because its atoms are heavy, so these shares needn't show which atom is held most loosely.", "A separate calculation of its harmonic spectrum, by frozen waves, found no imaginary mode at its own wavevectors.", "The remaining notes are on the crystal's structure and ground state.", "The magnetic order is undecided, since the lowest states are too close to rank with confidence. Its opposed Gd moments are equal, as in an antiferromagnet, and it counts as ferrimagnetic only because no symmetry relates their sites."]}, "run_times": {"this_property": ["Drawing of randomly displaced supercells: 4 s on 4 vCPUs (AMD EPYC).", "r²SCAN+rVV10 single point, 146 runs (spin-polarised): from 16 s (72 atoms, 2 k-points) to 3.1 min (120 atoms, 4 k-points) on 16 vCPUs, summing to 3.1 h.", "PBEsol single point, 2 runs (24 atoms, spin-polarised): 13 s (18 k-points) and 57 s (80 k-points) on 16 vCPUs (Intel Xeon).", "PBEsol relaxation (24 atoms, 18 k-points, spin-polarised, 6 steps): 40 s on 16 vCPUs (Intel Xeon).", "PBEsol single point with band energies, 2 runs (24 atoms, 80 k-points, spin-polarised): 1.7 min (bands at 37 k-points) and 2.8 min (bands at 96 k-points) on 16 vCPUs (Intel Xeon).", "PBEsol DFPT permittivity and Born charges with their ground state (24 atoms, 36 k-points, further k-points of its own for the field's response, spin-polarised): 4.6 min on 16 vCPUs (Intel Xeon).", "phono3py and FourPhonon, phonon Boltzmann transport with three-phonon scattering and randomly sampled four-phonon processes, after a fit of force constants to given forces (24 atoms, 245 three-phonon q-points): 21 min on 16 vCPUs (AMD EPYC).", "Together these used 58 vCPU-hours."]}}